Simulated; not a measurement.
{"formula": "Pb2(SO4)F2", "space_group": "C2/c", "property": "refractive index and optical absorption", "method": {"name": "r²SCAN by independent particles, moved to HSE06's gap, without excitons, local fields, phonons or spin–orbit coupling", "program": "dft", "known_error": "In our tests on 54 crystals with direct gaps over 1.2 eV, it missed the refractive index measured below the gap by 3% on average, while Abbe numbers were about a quarter too high, and absorption near the edge was often only half the measured."}, "notes": ["If p, d or f levels of Pb form a band edge, spin–orbit coupling mixes them, which can brighten a weak or forbidden transition, though not one that parity forbids.", "The onsets share the error of HSE06's gap. In our tests on ten halides of Tl or Pb, HSE06 without spin–orbit coupling missed the measured gap by 0.3 eV on average, either way.", "In our tests on five halides of Tl or Pb, HSE06's gap with the coupling was 0.4 to 1.0 eV narrower than the measured one.", "Coordinates of k are in the reciprocal axes of the conventional cell.", "The remaining notes are on the crystal's structure and ground state.", "The gap in r²SCAN is typically 20 to 30% too narrow, by our tests.", "With spin–orbit coupling a gap in r²SCAN is usually too narrow, so it needn't be nearer the real one than the gap without."], "caution": "Some of these results are doubtful; see the notes after them.", "values": {"refractive_index_at_long_wavelengths": 1.88, "electronic_permittivity": 3.52, "refractive_index_at_589_nm": 1.91, "refractive_index_at_589_nm_by_polarisation": {"along b": 1.9, "along c": 1.9, "perpendicular to the bc plane": 1.92}, "birefringence_at_long_wavelengths": 0.02, "birefringence_at_589_nm": 0.021, "abbe_number": 37, "onset_of_direct_absorption_at_1_per_μm_eV": 5.19, "onset_above_band_gap_eV": 0.14, "onset_of_direct_absorption_at_10_per_μm_eV": 5.75, "direct_absorption_at_589_nm_per_μm": 0, "efficiency_of_an_ideal_solar_cell_0.5_μm_thick_by_direct_absorption_percent": 0.0}, "measured": ["Measured: refractive index 1.872 (grandreefite, single crystal, at 589 nm, least principal value).", "Measured: refractive index 1.873 (grandreefite, single crystal, at 589 nm, middle principal value).", "Measured: refractive index 1.897 (grandreefite, single crystal, at 589 nm, greatest principal value)."], "structure": {"cell": {"a": 14.317, "b": 4.434, "c": 8.643, "beta": 107.91}, "sites": [["Pb", "8f", 0.155, -0.0118, 0.0765], ["S", "4e", 0, 0.5463, 0.25], ["O", "8f", -0.0054, 0.2562, 0.6077], ["O", "8f", 0.0899, 0.3609, 0.2874], ["F", "8f", 0.2471, 0.4677, 0.1209]], "relaxed_in": "r²SCAN", "starting_structure": "a measured one from the Crystallography Open Database"}, "ground_state": {"method": "r²SCAN", "program": "dft", "energy_above_hull_meV_per_atom": 0, "magnetic_order": "none"}, "notes_on_the_results": {"notes": ["Every transition is moved up by 0.81 eV, which makes the least direct gap 5.15 eV, as in HSE06. The band gap in HSE06 is 5.05 eV, and without phonons nothing is absorbed between the two.", "The transition across r²SCAN's least direct gap, at the zone-boundary point k = (0.5, 0.5, 0), is forbidden or nearly so: its Kane energy 2|p|²/m is under 0.01 eV. The first transition at that point whose mean Kane energy is 1 eV or more lies 0.24 eV higher.", "The polarisations' onsets lie close together: their spread, from where one reaches 1 per μm to where all do, is 0.03 eV.", "Up to 12 eV, the mean ε₂, smoothed, has peaks of 6.7 at 8.4 eV and 3.2 at 11.1 eV.", "Spin–orbit coupling, which is left out, narrows the least direct gap by 0.48 eV, and may move the onsets by as much."]}, "run_times": {"this_property": ["HSE06 single point with band energies (18 atoms, 30 k-points, bands at 5 k-points): 25 s on 16 vCPUs (AMD EPYC).", "r²SCAN single point with independent-particle optics, 2 runs (18 atoms, 80 k-points): 27 s (1 k-point for the optics, 32 empty bands) and 12 min (56 empty bands) on 4 vCPUs (AMD EPYC).", "Together these used 55 vCPU-minutes."]}}